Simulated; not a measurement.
{"formula": "TiTa4W3", "space_group": "Pmmm", "property": "electric field gradients and quadrupole couplings", "method": {"name": "r²SCAN", "program": "dft", "known_error": "In our tests on 74 crystals, 83 quadrupole couplings of various elements lay typically 10% from the measured ones, and within 25% four times in five, though small ones can be far off."}, "notes": ["The gradients are for atoms at rest. Vzz is the tensor's principal value of largest size. A coupling is the size of eQVzz/h, for the isotope's tabulated quadrupole moment Q (Stone, IAEA, INDC(NDS)-0833, 2021). A site's number counts its element's sites in the structure's order.", "Spin–orbit coupling is left out, which can move the gradients at and beside Ta and W. In our tests it moved some heavy elements' by next to nothing, and Bi's in Bi₂Se₃ by over half.", "We haven't compared a gradient at W1 with measurement, so the known error doesn't cover it."], "caution": "Some of these results are doubtful; see the notes after them.", "structure": {"cell": {"a": 3.232, "b": 4.577, "c": 9.171}, "sites": [["Ti", "1a", 0, 0, 0], ["Ta", "1f", 0.5, 0.5, 0], ["Ta", "1h", 0.5, 0.5, 0.5], ["Ta", "2s", 0.5, 0, 0.2563], ["W", "1c", 0, 0, 0.5], ["W", "2r", 0, 0.5, 0.2453]], "relaxed_in": "r²SCAN", "starting_structure": "a calculated one from the Alexandria database"}, "values": {"sites": {"Ti": {"Vzz_1e21_V_per_m2": 0.78, "asymmetry": 0.47, "Vzz_axis": "along a", "isotope": "49Ti", "quadrupole_coupling_size_MHz": 4.68, "highest_NQR_line_MHz": 0.98}, "Ta1": {"Vzz_1e21_V_per_m2": 20.1, "asymmetry": 0.77, "isotope": "181Ta", "quadrupole_coupling_size_MHz": 1540, "highest_NQR_line_MHz": 309}, "Ta2": {"Vzz_1e21_V_per_m2": 4.13, "asymmetry": 0.06, "isotope": "181Ta", "quadrupole_coupling_size_MHz": 316, "highest_NQR_line_MHz": 67.8}, "Ta3": {"Vzz_1e21_V_per_m2": 8.9, "asymmetry": 0.83, "isotope": "181Ta", "quadrupole_coupling_size_MHz": 682, "highest_NQR_line_MHz": 135}, "W1": {"Vzz_1e21_V_per_m2": 1.18, "asymmetry": 0.98}, "W2": {"Vzz_1e21_V_per_m2": null}}}, "ground_state": {"method": "r²SCAN", "program": "dft", "energy_above_hull_meV_per_atom": 22, "magnetic_order": "none"}, "notes_on_the_results": {"notes": ["In 10²¹ V/m², Vzz comes out as −0.86 (asymmetry 0.04) at W2. That isn't given as a value, since it changes much with the k-points.", "At Ta1, Ta2, Ta3 and W1, a coarser mesh of k-points may change the gradient by up to a quarter, or by 0.04 × 10²¹ V/m² where it is small.", "Where the asymmetry is near 1, Vzz's sign and axis say little."]}, "run_times": {"this_property": ["r²SCAN single point with electric field gradients, 2 runs (8 atoms): 11 s (1,300 k-points) and 20 s (2,808 k-points) on 16 vCPUs (AMD EPYC)."]}}